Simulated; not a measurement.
{"material": "amorphous Ge₂₈Sn₆Se₆₆", "family": "infrared chalcogenide glasses", "design": {"base": "Se", "second": "Sn", "second_percent": 6, "third": "Ge", "third_percent": 28, "fourth": null, "fourth_percent": 0}, "nominal_atomic_percent": {"Ge": 28.0, "Se": 66.0, "Sn": 6.0}, "method": "One cell of this glass, which learned potentials quenched from the melt and DFT then relaxed. One cell's values scatter about the glass's. The melts were cooled under a load, which was chosen to bring six trial glasses near their measured densities. So fast a quench leaves more disorder than a real glass has, and the composition may really crystallise or unmix. VASP then calculated the cells in r²SCAN+rVV10 at one k-point, without spin. A cell counts as relaxed if no force is over 0.15 eV/Å. A learned potential proposes how the ions follow a strain or a field, and directions in which it slides are pinned. That can leave one cell's modulus a fifth too high. The moduli are Voigt's averages, an upper bound. Neighbours are counted within 0.4 Å of the sum of their covalent radii but not across four-membered rings, and their means are over the atoms. The mean bond length averages each kind of bond's median. The formation energy is from the elements' crystals and molecules, whose runs had their own cutoff and k-meshes, with no correction. The electrons' responses are plain r²SCAN's. The spectrum is of independent electrons on a finer mesh, with the empty bands raised by HSE06's shift. Tauc's line is fitted where α is 100,000 to 400,000 per cm. The index is at 1550 nm, from that spectrum alone. The index leaves out the defects' absorption, below the Tauc gap or under 0.25 eV in r²SCAN. A nearly gapless cell's index can be a fifth from the others'.", "check_against_measurements": {"summary": "Against measurements on chalcogenide films and glasses, this method's mean error, and its root-mean-square error in a change, were: density 3% low and 4% (32 cases, and 1 with no value); Young's modulus 14% low and 20% (32 cases); index 7% high and 11% (18 cases); dielectric constant κ 4% high and 24% (8 cases, and 2 with no value); Tauc gap 22% low and 29% (27 cases). Over amorphous materials of all sorts, they were 1% high and 2% for 50 bond lengths, and 1% high and 13% for 53 coordination numbers. Between like materials the Tauc gap did no better than predicting no change. There were too few cases to judge dielectric constant κ. No formation energy or thermal conductivity was compared.", "properties": {"density": {"bar": "met", "least_change_taken_as_resolved": "10%"}, "Young's modulus": {"bar": "missed, with an error in a change of 20%, against a bar of 13% and 44% for predicting no change", "least_change_taken_as_resolved": "22%"}, "refractive index": {"bar": "missed, with an error in a change of 11%, against a bar of 3.5% and 22% for predicting no change", "least_change_taken_as_resolved": "13%"}, "mean bond length": {"bar": "missed, with an error in a change of 2.7% among films, against a bar of 2% and 22% for predicting no change", "least_change_taken_as_resolved": "4%"}, "mean coordination number": {"bar": "missed, with an error in a change of 13% (15% among films), against a bar of 10% and 69% for predicting no change", "least_change_taken_as_resolved": "17%"}}, "failed": {"Tauc gap, between like materials": "an error in a change of 29%, against a bar of 9% and 24% for predicting no change"}}, "atoms_in_the_cell": {"Ge": 28, "Se": 66, "Sn": 6}, "density_g_per_cm3": 4.269, "mean_coordination": 2.62, "mean_bond_length_angstrom": 2.416, "formation_energy_ev_per_atom": -0.231, "static_dielectric_constant": 10.175, "refractive_index": 2.549, "tauc_gap_ev": 1.424, "electronic_dielectric_constant": 6.26, "hse06_gap_between_levels_at_gamma_ev": 1.192, "failures": ["It gave no elastic constants. They came out unstable, which this method's noise can cause."], "structure_from_the_learned_potential": {"cubic_cell_side_angstrom": 14.574, "positions_angstrom": {"Ge": [[6.31, 12.964, 1.329], [11.067, 13.226, 12.259], [5.008, 9.208, 9.414], [0.517, 14.367, 6.463], [13.794, 4.426, 1.39], [14.142, 8.998, 10.904], [6.861, 5.258, 1.688], [12.798, 10.644, 1.925], [8.199, 14.07, 10.57], [6.916, 9.227, 6.368], [2.329, 0.532, 12.424], [3.733, 0.013, 1.045], [5.813, 6.952, 4.612], [10.93, 4.218, 7.947], [2.337, 0.831, 9.475], [5.151, 6.1, 10.855], [10.168, 2.003, 12.961], [10.313, 4.34, 0.326], [8.073, 11.523, 13.137], [0.688, 7.61, 5.082], [0.417, 7.715, 2.063], [7.23, 14.362, 4.571], [3.25, 3.76, 11.218], [11.416, 9.797, 13.275], [13.754, 6.482, 8.067], [6.438, 3.415, 4.979], [7.252, 4.569, 12.993], [8.445, 1.579, 7.526]], "Se": [[12.1, 10.854, 4.277], [2.332, 7.345, 3.426], [1.036, 13.605, 4.303], [10.998, 9.424, 1.011], [8.685, 6.094, 0.346], [1.999, 13.634, 14.223], [6.836, 6.894, 12.223], [5.556, 4.051, 0.212], [10.506, 1.977, 8.635], [2.961, 2.0, 1.944], [2.575, 2.731, 13.213], [8.2, 1.599, 11.706], [10.67, 6.923, 10.355], [7.135, 9.987, 8.593], [12.868, 12.93, 1.427], [4.617, 4.927, 5.057], [2.556, 14.019, 7.573], [3.294, 10.582, 8.621], [10.957, 4.226, 12.626], [12.786, 11.679, 12.753], [6.711, 12.42, 11.417], [9.545, 2.146, 0.679], [12.144, 7.831, 6.894], [0.31, 3.696, 3.433], [12.911, 10.567, 9.512], [3.0, 6.007, 11.867], [4.686, 8.792, 5.612], [5.774, 0.183, 14.442], [7.034, 14.552, 8.579], [9.497, 13.172, 14.031], [9.319, 5.847, 8.698], [0.573, 0.107, 10.889], [8.093, 4.182, 3.447], [5.425, 1.329, 4.422], [9.288, 9.67, 12.21], [12.094, 0.751, 12.409], [4.894, 6.942, 8.67], [7.882, 10.89, 4.989], [0.7, 7.441, 9.573], [10.241, 12.986, 10.051], [4.306, 12.867, 2.599], [1.128, 9.883, 12.346], [1.122, 9.726, 6.078], [13.3, 7.464, 3.722], [11.19, 4.48, 5.582], [13.091, 13.136, 6.937], [7.253, 3.6, 7.215], [9.21, 0.66, 5.501], [4.153, 0.244, 10.888], [2.205, 3.177, 9.138], [4.985, 9.474, 11.745], [6.256, 12.49, 5.649], [0.468, 6.141, 0.319], [13.75, 2.694, 14.476], [6.688, 10.821, 0.342], [14.429, 2.015, 6.958], [0.785, 5.725, 6.493], [8.244, 13.602, 2.568], [11.666, 5.246, 2.036], [12.598, 7.927, 12.434], [12.983, 4.488, 9.089], [11.912, 0.968, 3.54], [5.601, 3.741, 10.758], [0.416, 9.99, 1.392], [5.855, 7.327, 2.286], [7.923, 7.181, 5.688]], "Sn": [[3.099, 11.338, 11.166], [13.359, 10.327, 6.838], [12.993, 2.772, 4.975], [13.068, 13.283, 4.014], [0.388, 1.17, 1.804], [10.508, 9.088, 8.865]]}}, "structure_relaxed_by_dft": {"cubic_cell_side_angstrom": 14.573, "positions_angstrom": {"Ge": [[6.531, 12.929, 1.452], [11.04, 13.3, 12.109], [5.122, 9.124, 9.397], [0.183, 14.222, 6.606], [13.785, 4.317, 1.427], [14.303, 9.073, 11.027], [6.821, 5.177, 1.592], [12.667, 10.693, 1.796], [8.127, 14.186, 10.536], [6.991, 9.088, 6.197], [2.433, 0.356, 12.644], [3.919, 14.523, 1.29], [5.757, 6.862, 4.456], [10.883, 4.425, 7.904], [2.116, 0.667, 9.674], [5.033, 5.992, 10.879], [10.13, 2.032, 12.897], [10.315, 4.314, 0.321], [8.034, 11.595, 13.009], [0.629, 7.745, 4.973], [0.294, 7.712, 1.951], [7.52, 14.327, 4.702], [3.136, 3.604, 11.32], [11.365, 9.823, 13.164], [13.708, 6.725, 7.992], [6.474, 3.384, 4.923], [7.214, 4.402, 12.928], [8.428, 1.8, 7.57]], "Se": [[12.055, 10.872, 4.092], [2.257, 7.448, 3.303], [0.876, 13.709, 4.418], [10.815, 9.551, 0.868], [8.645, 6.02, 0.247], [2.263, 13.443, 14.459], [6.734, 6.745, 12.254], [5.521, 3.903, 0.168], [10.401, 2.275, 8.806], [3.034, 1.884, 2.197], [2.654, 2.581, 13.39], [8.107, 1.733, 11.703], [10.517, 7.092, 10.286], [7.295, 9.79, 8.455], [12.941, 12.971, 1.224], [4.58, 4.8, 4.832], [2.197, 13.822, 7.778], [3.487, 10.559, 8.589], [10.993, 4.244, 12.621], [12.731, 11.726, 12.683], [6.659, 12.447, 11.283], [9.523, 2.117, 0.633], [12.13, 8.233, 6.908], [0.301, 3.56, 3.491], [13.293, 10.868, 9.752], [2.851, 5.875, 11.863], [4.713, 8.695, 5.573], [5.958, 0.226, 0.104], [6.909, 0.276, 8.593], [9.48, 13.244, 13.891], [9.284, 6.136, 8.5], [0.561, 14.395, 11.269], [8.097, 4.177, 3.365], [5.617, 1.185, 4.551], [9.232, 9.699, 12.077], [12.067, 0.829, 12.27], [4.858, 6.855, 8.695], [7.981, 10.758, 4.853], [0.73, 7.667, 9.418], [10.177, 13.067, 9.916], [4.581, 12.762, 2.79], [1.469, 9.593, 12.404], [1.141, 9.915, 5.802], [13.219, 7.498, 3.661], [11.188, 4.536, 5.538], [12.766, 12.88, 6.928], [7.259, 3.804, 7.138], [9.379, 0.917, 5.6], [4.104, 0.223, 10.909], [1.88, 3.005, 9.358], [5.245, 9.504, 11.703], [6.941, 12.5, 6.117], [0.415, 6.028, 0.311], [13.75, 2.562, 14.544], [6.793, 10.843, 0.302], [14.035, 1.855, 7.109], [0.712, 5.891, 6.422], [8.497, 13.508, 2.687], [11.657, 5.188, 2.056], [12.642, 7.982, 12.411], [12.916, 4.773, 9.07], [11.841, 0.976, 3.421], [5.453, 3.613, 10.714], [0.231, 9.933, 1.137], [5.761, 7.24, 2.13], [7.941, 7.059, 5.388]], "Sn": [[3.226, 11.328, 11.178], [13.695, 10.361, 7.247], [12.892, 2.701, 4.974], [12.968, 13.252, 3.802], [0.453, 1.078, 1.894], [10.352, 9.437, 9.084]]}}, "run_times": ["melt and quench on a learned NEP in LAMMPS, and an anneal on PET-MAD-S 1.6, 6 runs (100 atoms): 1,309 to 1,763 s each on 4 vCPUs (AMD EPYC).", "r²SCAN+rVV10 relaxation in VASP, 6 runs (100 atoms): 742 to 2,562 s each on 16 vCPUs (AMD EPYC, Intel Xeon).", "r²SCAN response to a field in VASP, 4 runs (100 atoms): 1,327 to 2,559 s each on 16 vCPUs (AMD EPYC).", "r²SCAN+rVV10 force constants in VASP, 4 runs (100 atoms): 474 to 680 s each on 16 vCPUs (AMD EPYC).", "r²SCAN+rVV10 elastic constants in VASP, 5 runs (100 atoms): 827 to 1,641 s each on 16 vCPUs (AMD EPYC, Intel Xeon).", "HSE06 levels in VASP, 4 runs (100 atoms): 163 to 297 s each on 16 vCPUs (AMD EPYC).", "r²SCAN optical spectrum in VASP, 4 runs (100 atoms): 445 to 762 s each on 16 vCPUs (AMD EPYC).", "r²SCAN+rVV10 elastic constants in VASP, with no result: 1,107 s on 16 vCPUs (AMD EPYC)."]}